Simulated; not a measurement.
{"property": "capture of carriers at a defect's level", "host": "wurtzite AlN", "formula": "AlN", "space_group": "P6_3mc", "defect": "O on a site of N next to an interstitial N", "symbol": "O_N–N_i", "level": "(+2/+1)", "method": "Every value is calculated by DFT, and not measured, in our plane-wave PAW DFT code. Each is under its method's name: the screened hybrid HSE06; DD-r²SCAN, which is r²SCAN with a share of 1/ε∞ = 0.236 of unscreened exact exchange; the middle-range hybrid HISS; or plain r²SCAN, whose gap is too narrow. The cell has 160 sites, on r²SCAN's lattice, with one mean-value k-point and smooth cutoffs centred on 510 eV (HSE06 and HISS) and 540 eV (DD-r²SCAN and r²SCAN). Each charge's start came from a search of many sites, shapes and spins in r²SCAN and HSE06, on an earlier build, or from further HSE06 relaxations that bettered it. HSE06 relaxed those starts. To find two states that a downhill path joins, one charge's structure is then given the other charge and relaxed. Each method relaxed both states at those spins, and followed each along the line through the minima, with closed shells kept unpolarised. Lower electronic states were searched for at both minima's structures, and not at the other points. The points take a looser SCF tolerance than the default, which moved a test's energy by under 0.2 meV. Where the carrier leaves its orbital on the defect, the difference of the two curves is extended as a straight line. Levels have Kumagai and Oba's correction (Phys. Rev. B 89, 195205), and count from that method's own band edges. The ions beyond the cell are added, as a second vibration that a point charge displaces, to the relaxation energies, Huang–Rhys factors, light, barriers and cross-sections. Cross-sections follow Alkauskas, Yan and Van de Walle (Phys. Rev. B 90, 075202), on each method's anharmonic curves. All take HSE06's electron–phonon coupling with the bands within 26 meV of the edge, uncorrected for the cell's charge, and a point charge's Sommerfeld factor at HSE06's harmonic mean mass. That analysis is by our own code. There is no spin–orbit coupling, dispersion term, vibrational entropy or narrowing of the gap by vibrations.", "lab_check": {"result": "This kind missed most of the marks that were set before it was compared with measurements. Only its levels passed. The figures are HSE06's, mostly for Si, Ge and GaN, and no gate oxide or silicon nitride was checked.", "levels": "Passed in HSE06 and DD-r²SCAN, and missed in the other two. 55 of 57 were found, and missed by 0.13 eV on average (10% of the gap), and by up to 0.67. DD-r²SCAN's missed by 0.13, HISS's by 0.18 and r²SCAN's by 0.28. Differences within a host missed by 0.14 eV, which is 90% of their mean size, though those over 0.2 eV had the right sign in 93% of pairs. The only three in oxides (Ga₂O₃ and ZnO) were all about 0.4 eV too shallow (34 to 71% of their depth). HSE06's gaps of GaN and AlN are 8% too narrow, and the other hybrids' 5 to 16% too wide. Oxides' gaps may be further off.", "relaxation_energies": "Missed. 20 were too large by 0.17 eV on average (53% of the measured mean), as an offset and not a factor, and the other hybrids' were larger still. In GaN about 0.07 eV of that comes from how the measured ones are defined. Changes within a host were good to 28%, and those over 0.1 eV had the right sign in 96% of pairs. Ten phonon energies were 37% too low, largely as they leave out the ions beyond the cell.", "light": "Missed. All 16 energies were too low, by 0.45 eV on average (17%; DD-r²SCAN's missed by 12% and HISS's by 11%) and by up to 1.3 in ZnO, though changes over 0.2 eV within a host all had the right sign. Ten widths in GaN were within 11% on average, but their order was unreliable.", "cross_sections": "Missed badly. 30 of 44 got a value. The 16 that release under three times their relaxation energy were off by a median factor of 10, and by up to 10⁵. The other 14 were off by a median factor of about 6,000, and by up to 10¹⁰ or more, nearly all too low, as were all 7 at attractive centres.", "barriers": "Missed. The cross-sections' own had a value for only 11, which missed by 0.02 eV on average, or as much as their size. Of the 16 classical barriers on the curves, 8 were under 0.1 eV, and the rest were 0.12 to 2.3 eV. So a high barrier or a small cross-section here doesn't show that the real capture is slow."}, "known_error": "A random sample, of 69 levels of 25 defects, was repeated in HSE06 in a cell about twice as large, at one k-point. In gaps over 2 eV the levels moved by 0.3% of the gap on average, the relaxation energies by 1.5% of their mean and the barriers by 5% of theirs. In narrower gaps those were 1.3%, 7% and 27%, the last mostly in a few cases. Cross-sections typically moved under twofold, but at worst by over 10⁵ (in Ge). By the later, fuller set of those repeats, about one in nine distances between the minima, and one in seven Huang–Rhys factors, moved by 10% or more. Searching 26 crossings in all coordinates changed their barriers by about 20% of their mean, and lowered 5 by over 0.1 eV. In a small cell, VASP's HSE06 repeated 172 sums of the two relaxation energies to 0.3% of their mean in the wider gaps, and to 0.5% in the narrower. In one more it ended in another electronic state, and was 55% higher. A barrier that rests on an extended curve is rough. Searching 61 defects again, with three times the random moves, found a lower state at 7 of their 183 stable charges (4%).", "definitions": "Q is the mass-weighted distance along the straight line from the higher charge's minimum (x = 0) to the lower's (x = 1). A charge's relaxation energy is its energy at the other's structure above its own minimum. Its phonon energy is from the cell's curvature along Q about that minimum, and its Huang–Rhys factor counts the phonons in its relaxation. A barrier on the curves is the least classical energy at which the two states meet, with the carrier at its band's edge. Tunnelling or a crossing off the line can make a real activation energy far lower, and a repulsive centre's field adds to it. Marcus's is (released − λ)²/4λ, for the mean relaxation energy λ, where the two are within twofold. A capture is inverted if it releases more than the final charge's relaxation energy. Light's energies are vertical ones, between the level and that band's edge. They're given where they lie in the gap and both charges keep the carrier on the defect, and don't show that it glows. A width is at half height, for a Gaussian. It takes one vibration along the line for all those in the cell, and so is narrower than they would give wherever soft and stiff ones both take part. A cross-section is for direct capture by many phonons alone, into one final structure, and is the coefficient over √(3kT/m), with the density-of-states mass. It leaves out capture through excited or hydrogen-like states, other vibrations, Auger capture and light, so a real one can be far larger. The carrier is taken to be in its band, though many oxides trap holes by themselves. A host's atom between the sites, with an empty site beside it, has sometimes just swung aside by about 1 Å, with its bonds whole. A small v is a vacancy.", "notes_with_values_in_HSE06_unless_they_name_another_method": ["Some of these results are doubtful; see the notes after them."], "band_gap_eV": {"HSE06": 5.59, "DD-r²SCAN": 6.65, "HISS": 6.62, "r²SCAN": 4.91}, "level_above_valence_band_eV": {"HSE06": 1.42, "DD-r²SCAN": 1.92, "HISS": 1.81, "r²SCAN": 0.92}, "distance_between_the_minima_u½Å": {"HSE06": 2.55, "DD-r²SCAN": 2.69, "HISS": 2.71, "r²SCAN": 2.48}, "longest_move_of_an_atom_Å": {"HSE06": 0.4, "DD-r²SCAN": 0.43, "HISS": 0.43, "r²SCAN": 0.39}, "part_of_each_relaxation_energy_from_ions_beyond_the_cell_eV": 0.2, "states": [{"charge": 2, "net_spin_μB": 2, "structure_in_HSE06": "One O lies on a 4-fold site of N, with 4 Al at 1.95 to 1.98 Å. One N lies 0.63 Å from a 4-fold site of N, with 1 N at 1.26 Å and 2 Al at 1.90 to 1.92 Å. Those two atoms are 5.38 Å apart. Of the host's other atoms, these have drawn apart: Al–N from 1.89 to 2.59 Å and Al–N from 1.90 to 2.74 Å.", "relaxation_energy_eV": {"HSE06": 1.36, "DD-r²SCAN": 1.47, "HISS": 1.55, "r²SCAN": 1.21}, "phonon_energy_meV": {"HSE06": 45, "DD-r²SCAN": 46, "HISS": 46, "r²SCAN": 44}, "Huang_Rhys_factor": {"HSE06": 28.0, "DD-r²SCAN": 29.0, "HISS": 31.0, "r²SCAN": 25.0}}, {"charge": 1, "net_spin_μB": 1, "structure_in_HSE06": "One O lies on a 4-fold site of N, with 3 Al at 1.88 Å. One N lies 0.74 Å from a 4-fold site of N, with 1 N at 1.36 Å and 3 Al at 1.86 to 1.97 Å. Those two atoms are 4.45 Å apart. Of the host's other atoms, these have drawn apart: N–Al from 1.89 to 2.59 Å and N–Al from 1.89 to 2.57 Å.", "relaxation_energy_eV": {"HSE06": 1.51, "DD-r²SCAN": 1.61, "HISS": 1.65, "r²SCAN": 1.45}, "phonon_energy_meV": {"HSE06": 58, "DD-r²SCAN": 59, "HISS": 59, "r²SCAN": 58}, "Huang_Rhys_factor": {"HSE06": 24.0, "DD-r²SCAN": 26.0, "HISS": 26.0, "r²SCAN": 23.0}}], "electron_capture": {"reaction": "O_N–N_i(+2) + e⁻ → O_N–N_i(+1)", "centre": "attractive", "energy_released_eV": {"HSE06": 4.18, "DD-r²SCAN": 4.72, "HISS": 4.81, "r²SCAN": 3.99}, "barrier_rests_on_an_extended_curve_in": "DD-r²SCAN", "barrier_on_the_curves_eV": {"HSE06": "not found, as too few points count", "DD-r²SCAN": "over 2.5", "HISS": "not found, as too few points count", "r²SCAN": "not found, as too few points count"}, "Marcus's_barrier_eV": {"HSE06": 1.31, "DD-r²SCAN": 1.65, "HISS": 1.62, "r²SCAN": 1.33}, "emitted_light_eV": {"HSE06": 2.67, "DD-r²SCAN": 3.12, "HISS": 3.16, "r²SCAN": 2.54}, "its_width_at_0_K_eV": {"HSE06": 0.56, "DD-r²SCAN": 0.55, "HISS": 0.56, "r²SCAN": 0.55}, "absorbed_light_that_frees_the_carrier_eV": {"HSE06": 5.54, "DD-r²SCAN": 6.2, "HISS": 6.36}, "doubts_on_the_cross_section": "An attractive centre often captures much faster through its hydrogen-like states.", "direct_multiphonon_cross_section_at_300_K_cm²": {"DD-r²SCAN": "under 1e-24"}, "in_HSE06": {"coupling_eV_per_u½Å": 0.022, "coupling_taken_at": "O_N–N_i(+1)", "Sommerfeld_factor_at_300_K": 22.0}}, "hole_capture": {"reaction": "O_N–N_i(+1) + h⁺ → O_N–N_i(+2)", "centre": "repulsive", "energy_released_eV": {"HSE06": 1.42, "DD-r²SCAN": 1.92, "HISS": 1.81, "r²SCAN": 0.92}, "barrier_on_the_curves_eV": {"HSE06": 0.0, "DD-r²SCAN": 0.07, "HISS": 0.02, "r²SCAN": 0.03}, "Marcus's_barrier_eV": {"HSE06": 0.0, "DD-r²SCAN": 0.02, "HISS": 0.01, "r²SCAN": 0.03}, "emitted_light_eV": {"HSE06": 0.06, "DD-r²SCAN": 0.45, "HISS": 0.26}, "absorbed_light_that_frees_the_carrier_eV": {"HSE06": 2.93, "DD-r²SCAN": 3.53, "HISS": 3.45, "r²SCAN": 2.37}, "doubts_on_the_cross_section": "The coupling along the line is very weak, as it is where symmetry forbids it, so other vibrations, or a band just past the edge, may carry the capture.", "direct_multiphonon_cross_section_at_300_K_cm²": {"HSE06": 1.4e-19, "DD-r²SCAN": 3.7e-20, "HISS": 9.3e-20, "r²SCAN": 6.6e-20}, "its_range_among_the_hybrids_in_decades": 0.6, "in_HSE06": {"coupling_eV_per_u½Å": 0.0027, "coupling_taken_at": "O_N–N_i(+2)", "Sommerfeld_factor_at_300_K": 0.0011, "coefficient_at_300_K_cm³_per_s": 1.3e-12, "cross_section_cm²": {"150 K": 1.8e-20, "450 K": 3.2e-19}, "its_activation_energy_near_300_K_eV": 0.06}}, "agreement_between_methods": {"the_level_lies": {"in the gap's lower half": "HSE06, DD-r²SCAN, HISS and r²SCAN"}, "the_electron's_capture_is": {"inverted": "HSE06, DD-r²SCAN, HISS and r²SCAN"}, "the_hole's_capture_is": {"inverted": "HSE06, DD-r²SCAN and HISS", "not inverted": "r²SCAN"}, "range_of_λ_among_the_hybrids_as_percent_of_its_mean": 10}, "atoms_in_HSE06": {"orbital_that_takes_the_carrier": "By Löwdin's projections at x = 0.5 and one k-point, which can make like atoms differ, it has 47% on N2 (mostly p) and 24% on N1 (mostly p), and 2% on the half of the atoms that is furthest from the defect.", "bonds_and_near_distances_that_change_most_Å_from_+2_to_+1": ["N2–Al6 2.620 → 1.967", "O1–Al6 1.978 → 2.503", "N1–N2 1.261 → 1.356", "Al5–O1 1.958 → 1.884", "Al4–O1 1.958 → 1.884", "O1–Al3 1.951 → 1.879"], "columns": "atom | place at x = 0, in Å from the defect's middle | move to x = 1, in Å | moments at x = 0 and 1, in μB | Bader charges likewise", "nearest_atoms": ["N1 | -0.21 -0.12 -2.68 | -0.03 -0.02 0.03 | 0.77 0.54 | -0.89 -1.10", "O1 | 0.21 0.12 2.68 | 0.00 0.00 0.12 | 0.00 0.00 | -1.78 -1.76", "N2 | 0.63 0.37 -1.88 | -0.10 -0.05 0.24 | 0.70 0.20 | -0.98 -1.51", "Al1 | -1.60 -0.92 -1.66 | 0.00 0.00 -0.04 | 0.06 0.02 | 2.48 2.48", "Al2 | 0.14 0.09 -4.56 | 0.01 0.01 0.11 | 0.06 0.03 | 2.49 2.49", "Al3 | -1.39 -0.80 3.31 | 0.03 0.02 -0.01 | 0.00 0.00 | 2.49 2.50", "Al4 | 0.20 1.97 3.31 | 0.00 -0.04 -0.01 | 0.00 0.00 | 2.49 2.50", "Al5 | 1.81 -0.80 3.31 | -0.03 0.02 -0.01 | 0.00 0.00 | 2.49 2.50", "Al6 | 0.23 0.14 0.70 | 0.00 0.00 -0.40 | 0.02 0.01 | 2.50 2.49"]}, "curves_in_HSE06": {"columns": "x | Q in u½Å | the cell's energy in eV above its own minimum, of O_N–N_i(+2) | of O_N–N_i(+1). Brackets mark a point that the curve leaves out, as one charge's electrons are changing their state there or before it, and a dash one that wasn't obtained.", "points": ["-0.92 | -2.36 | 2.683 | –", "-0.75 | -1.90 | 1.469 | –", "-0.54 | -1.39 | 0.656 | –", "-0.33 | -0.84 | 0.207 | (2.114)", "0.00 | 0.00 | 0.000 | 1.313", "0.25 | 0.64 | 0.085 | 0.825", "0.50 | 1.28 | 0.309 | 0.426", "0.75 | 1.91 | 0.656 | 0.128", "1.00 | 2.55 | 1.160 | 0.000", "1.28 | 3.26 | 2.032 | 0.250", "1.41 | 3.60 | (2.662) | 0.642", "1.57 | 4.00 | (3.552) | 1.461", "1.71 | 4.36 | – | 2.675"]}, "host_crystal": {"primitive_cell_Å": ["3.1071 0.0000 0.0000", "-1.5536 2.6908 0.0000", "0.0000 0.0000 4.9789"], "supercell_matrix": [[-4, 0, 0], [1, -2, 2], [2, 5, 0]], "nearest_image_Å": 12.4, "means_over_directions_in_r²SCAN": {"optical_permittivity": 4.24, "static_permittivity": 8.23, "mean_longitudinal_optical_phonon_meV": 113}, "masses_of_one_band_and_valley_in_HSE06": {"electron": {"density_of_states": 0.3, "harmonic_mean": 0.3}, "hole": {"density_of_states": 1.6, "harmonic_mean": 0.64}}}, "notes_on_the_results": {"notes_with_values_in_HSE06_unless_they_name_another_method": ["This O_N–N_i(+2) lies 0.07 eV above the lowest that was found at that charge, and so is metastable. The level between the two charges' lowest states is at 1.49 eV from the valence band's edge.", "In the search for starts this pair at +2 lay above its separated parts at every Fermi level, so there it isn't bound, and would last only while they can't move.", "At the charge +2 the two parts aren't bonded to each other, but lie on opposite sides of one Al.", "At the charge +1 the two parts aren't bonded to each other, but lie on opposite sides of one Al."]}, "run_times": ["HSE06 relaxation and search for lower electronic states in our DFT code, 4 runs (161 atoms): 17 to 55 s each on one H100.", "HSE06 in our DFT code: both charges' relaxations, the points of both curves, and the searches for lower electronic states (161 atoms): 149 s on one H100.", "HSE06 relaxation of the perfect supercell, and band edges in the primitive cell, in our DFT code (160 atoms): 10 s on one H200.", "HSE06 electron–phonon couplings with the band edges in our DFT code (161 atoms): 130 s on one H100.", "DD-r²SCAN in our DFT code: both charges' relaxations, the points of both curves, and the searches for lower electronic states (161 atoms): 239 s on one H100.", "DD-r²SCAN relaxation of the perfect supercell, and band edges in the primitive cell, in our DFT code (160 atoms): 15 s on one H200.", "HISS in our DFT code: both charges' relaxations, the points of both curves, and the searches for lower electronic states (161 atoms): 198 s on one H100.", "HISS relaxation of the perfect supercell, and band edges in the primitive cell, in our DFT code (160 atoms): 26 s on one H200.", "r²SCAN in our DFT code: both charges' relaxations, the points of both curves, and the searches for lower electronic states (161 atoms): 707 s on 32 vCPUs (AMD EPYC 9755).", "r²SCAN relaxation of the perfect supercell, and band edges in the primitive cell, in our DFT code (160 atoms): 20 s on one H200."]}